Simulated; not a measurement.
{"material": "amorphous Ga₆₅Zn₃₅ oxide", "nominal_atomic_percent": {"Ga": 27.96, "O": 56.99, "Zn": 15.05}, "how_its_cells_were_made": "The learned potential PET-MAD-S 1.6 cooled 6 melts of about 100 atoms (starting temperature 2700 to 3100 K) at 60 to 68 K/ps, with its pressure corrected to DFT's, to 45% of their starting temperature, and then to 300 K in a few ps. VASP, in r²SCAN+rVV10 without spin, then relaxed each glass's atoms and volume at 0 K. Springs kept the hot anions from pairing. So fast a quench leaves more disorder than a real glass has, and the composition may really crystallise or unmix.", "cell": "Number 2 of 6. One cell's values scatter about the glass's.", "atoms_in_the_cell": {"Ga": 28, "O": 57, "Zn": 15}, "structure": {"method": "A learned potential's quench, last relaxed in r²SCAN+rVV10 by our DFT code.", "cubic_cell_side_angstrom": 10.552, "positions_angstrom": {"Ga": [[5.69, 4.2, 0.22], [9.86, 7.98, 8.96], [9.2, 10.08, 6.86], [4.22, 2.17, 6.7], [5.17, 7.57, 4.14], [5.06, 7.02, 9.54], [9.02, 0.34, 4.2], [5.96, 1.39, 3.66], [2.2, 1.04, 0.32], [8.83, 2.28, 8.08], [2.32, 8.48, 10.12], [0.24, 2.59, 5.53], [5.79, 8.91, 1.6], [2.94, 2.18, 3.36], [8.38, 3.21, 0.25], [7.92, 6.57, 0.68], [3.15, 10.17, 5.35], [8.45, 8.0, 3.3], [7.97, 7.23, 6.16], [1.69, 3.14, 8.46], [9.84, 0.12, 9.94], [0.55, 8.21, 4.85], [8.5, 3.51, 3.46], [4.44, 4.87, 7.51], [7.18, 9.41, 9.16], [6.67, 0.91, 6.65], [2.23, 5.29, 4.1], [5.52, 1.11, 0.69]], "O": [[7.41, 2.63, 6.96], [9.66, 3.94, 4.85], [3.85, 6.59, 7.59], [0.42, 6.76, 7.97], [8.93, 9.69, 2.77], [7.07, 4.54, 3.96], [5.87, 9.98, 10.43], [1.24, 6.34, 5.26], [5.09, 3.93, 6.08], [7.77, 1.77, 3.58], [5.68, 5.21, 9.03], [5.2, 1.02, 7.82], [7.75, 10.41, 5.53], [7.36, 4.83, 0.7], [2.84, 0.37, 3.69], [10.19, 9.75, 5.31], [4.71, 2.67, 3.08], [2.14, 3.45, 4.45], [9.98, 1.42, 6.88], [5.95, 8.21, 8.45], [10.52, 9.77, 8.43], [6.23, 7.0, 5.63], [1.48, 1.45, 9.17], [1.87, 5.55, 2.26], [0.32, 0.45, 0.89], [4.55, 8.98, 5.23], [4.05, 5.94, 3.95], [8.71, 9.16, 10.19], [6.66, 8.03, 3.06], [1.06, 8.31, 3.03], [8.86, 6.5, 9.64], [1.33, 4.28, 9.86], [8.33, 5.53, 6.79], [3.96, 1.51, 10.41], [8.9, 3.93, 9.07], [8.57, 8.34, 7.49], [6.26, 7.38, 0.48], [6.54, 2.55, 0.25], [2.02, 2.36, 1.71], [3.46, 3.4, 7.98], [4.26, 8.17, 2.47], [5.69, 0.17, 2.28], [2.69, 1.07, 6.42], [0.7, 3.73, 7.01], [9.14, 6.92, 1.96], [7.79, 0.22, 8.08], [8.95, 1.67, 9.87], [9.25, 7.31, 4.79], [9.37, 3.36, 1.81], [0.61, 7.97, 0.09], [2.71, 9.85, 0.75], [1.94, 8.85, 5.98], [10.5, 1.51, 4.01], [5.28, 1.23, 5.33], [4.23, 4.67, 1.07], [2.91, 9.27, 8.57], [3.49, 7.1, 10.44]], "Zn": [[2.72, 9.35, 2.6], [5.16, 4.34, 4.02], [4.26, 10.55, 9.07], [0.12, 1.99, 2.16], [10.44, 5.26, 9.15], [7.25, 4.16, 5.85], [2.09, 7.25, 7.11], [2.37, 4.14, 0.88], [7.64, 5.33, 8.57], [3.73, 6.41, 1.77], [1.6, 0.02, 7.7], [10.29, 5.35, 6.17], [10.5, 9.31, 1.71], [0.51, 6.75, 1.73], [5.01, 8.06, 6.82]]}}, "density": {"method": "The volume that VASP's r²SCAN+rVV10 gave after the learned potential's quench.", "known_error": "It was 4% from the measured density (root mean square) in 45 oxide glasses and dense films.", "g_per_cm3": 5.43}, "thermal_conductivity": {"method": "Calculated by the harmonic theory of Allen and Feldman, in r²SCAN+rVV10 without spin, by our plane-wave PAW DFT code. That relaxed the cell's atoms again at its volume, to 0.003 eV/Å, and found its force constants by perturbation theory, at 500 eV and Γ. They were interpolated to 4×4×4 wavevectors, with the long-ranged forces of the Born charges. A mode's diffusivity sums its couplings to the others by the heat flux, and we gave that sum's delta function a Gaussian's standard deviation of 1.1 meV, which is four spacings of the lower half of the modes. The modes have Bose–Einstein statistics, and the structure is frozen at every temperature. Anharmonicity, the long free paths of sound waves, any electrons' heat and a film's interfaces are left out.", "known_error": "It usually reads low, and it failed its check on films. For about 55 bulk oxide glasses at room temperature, it gave a median 0.8 of the measured value, and 0.65 to 1.1 for eight in ten. About a quarter of those were measured as diffusivities, which we multiplied by our own heat capacities. For 19 oxide and nitride films the median was 0.8 too, but that range was 0.5 to 1.6, and it predicted the changes between one laboratory's films no better than assuming none. In–Zn and In–Ga–Zn oxides read 0.45 to 0.75, and no oxide of Hf or Zr could be checked. Other temperatures are nearly unchecked, and the cold values can be much lower still, as Si₃N₄'s was at 100 K.", "at_300_k_w_per_m_k": 0.853, "along_x_y_and_z_at_300_k_w_per_m_k": [0.862, 0.88, 0.816], "by_temperature_w_per_m_k": {"100 K": 0.481, "150 K": 0.634, "200 K": 0.735, "250 K": 0.804, "300 K": 0.853, "400 K": 0.912, "500 K": 0.945, "600 K": 0.965}}, "dielectric_response": {"method": "Perturbation theory in r²SCAN+rVV10 by our DFT code, on a shifted 2×2×2 mesh, with the ions' part from the harmonic modes at Γ. One soft mode can dominate that part in a cell.", "known_error": "These weren't themselves checked against measurements. In 356 oxide cells both constants were a median 2% above those of a method in VASP, whose static constant erred by about 25% against measured oxides. That one was 1.6 to 1.8 times too high for five of nine films with much La or Zr, and only 0.4 to 0.6 of the four highest measured constants, those of Nb₂O₅, SrTa₂O₆, LaLuO₃ and a bismuth borate.", "electronic_dielectric_constant": 3.76, "static_dielectric_constant": 12.2, "mean_born_charges_e": {"Ga": 2.93, "O": -2.0, "Zn": 2.14}}, "run_times": ["r²SCAN+rVV10 relaxation, perturbation theory with a field and Allen–Feldman sums in our DFT code (100 atoms): 669 s on 16 vCPUs (AMD EPYC)."]}